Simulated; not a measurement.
{"formula": "YRh4CuSn2", "space_group": "R-3m", "property": "electric field gradients and quadrupole couplings", "method": {"name": "r²SCAN", "program": "dft", "known_error": "In our tests on 74 crystals, 83 quadrupole couplings of various elements lay typically 10% from the measured ones, and within 25% four times in five, though small ones can be far off."}, "notes": ["The gradients are for atoms at rest. Vzz is the tensor's principal value of largest size. A coupling is the size of eQVzz/h, for the isotope's tabulated quadrupole moment Q (Stone, IAEA, INDC(NDS)-0833, 2021). A site's number counts its element's sites in the structure's order.", "Spin–orbit coupling is left out, which can move the gradients at and beside Sn. In our tests it moved some heavy elements' by next to nothing, and Bi's in Bi₂Se₃ by over half."], "caution": "Some of these results are doubtful; see the notes after them.", "structure": {"cell": {"a": 4.475, "c": 22.662}, "sites": [["Y", "3a", 0, 0, 0], ["Rh", "6c", 0, 0, 0.1271], ["Rh", "6c", 0, 0, 0.386], ["Cu", "3b", 0, 0, 0.5], ["Sn", "6c", 0, 0, 0.2444]], "relaxed_in": "r²SCAN", "starting_structure": "a calculated one from the Alexandria database"}, "values": {"sites": {"Y": {"Vzz_1e21_V_per_m2": -3.78, "asymmetry": 0.0}, "Rh1": {"Vzz_1e21_V_per_m2": 3.2, "asymmetry": 0.0}, "Rh2": {"Vzz_1e21_V_per_m2": -1.15, "asymmetry": 0.0}, "Cu": {"Vzz_1e21_V_per_m2": -0.62, "asymmetry": 0.0, "Vzz_axis": "along c (towards a neighbouring Rh)", "isotope": "63Cu", "quadrupole_coupling_size_MHz": 3.29, "highest_NQR_line_MHz": 1.65}, "Sn": {"Vzz_1e21_V_per_m2": 6.95, "asymmetry": 0.0}}}, "ground_state": {"method": "r²SCAN", "program": "dft", "energy_above_hull_meV_per_atom": 22, "magnetic_order": "none"}, "notes_on_the_results": {"notes": ["By Löwdin's projections, Cu's d orbitals hold 9.75 electrons, and dxy + dx²−y² − (dxz + dyz)/2 − dz² is +0.02, with z along the axis of Vzz. These counts move charge from anions to cations, so they compare only between sites with like neighbours, and to about 0.03 electron. A positive imbalance makes Vzz more positive, but uneven p orbitals, which aren't counted, often outweigh it.", "At Y, Rh1, Rh2 and Sn, a coarser mesh of k-points may change the gradient by up to a quarter, or by 0.04 × 10²¹ V/m² where it is small."]}, "run_times": {"this_property": ["r²SCAN single point with electric field gradients (8 atoms, 2,916 k-points): 16 s on 16 vCPUs (AMD EPYC).", "r²SCAN single point with electric field gradients (8 atoms, 1,372 k-points): 26 s on 4 vCPUs (AMD EPYC).", "r²SCAN single point (8 atoms, 864 k-points): 25 s on 4 vCPUs (AMD EPYC).", "Together these used 7.7 vCPU-minutes."]}}